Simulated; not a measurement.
{"formula": "ScPt2", "space_group": "I4_1/amd", "property": "orbital make-up of the electronic states", "method": {"name": "r²SCAN, with Löwdin's projections of the states", "program": "our DFT code", "known_error": "In our tests on 61 crystals, our DFT code and VASP agreed within 0.05 eV on a centre and 1 point on a share nine times in ten, but another choice of orbitals often changes a share by 10 to 60% of itself, and typically moves a centre by 0.1 eV, or by 0.3 for an early metal's d and 0.7 for a metal's p."}, "notes": ["Our DFT code projects the states on free atoms' orbitals, made orthogonal by Löwdin's method, and our own script averages over energy, so counts and shares are approximate.", "A shell's centre is the mean energy of the middle 80% of its filled states, over all its element's atoms, and its marks are the means around their 10% and 90% points. Its count includes its share of the bonds, so a formally empty shell has one too.", "Energies are from the Fermi level, and states are counted down to −12 eV, or −17 for Sc 3d. A shell may have gaps between its marks, so its centre is a mean and needn't be a level. Weight in a distant band can pull a mark far out, and the centre too.", "Densities of states are of both spins, and are converged to about 5%, except beside narrow peaks and in dips. Those at the Fermi level are averaged over about 0.1 eV, so beside a steep edge they take in its tail.", "The rest of the states lies in shells that aren't named, such as most elements' outer s, or in no orbital, as between the atoms. Most metals' empty p shells aren't projected on, so their neighbours' counts and shares take in part of that weight.", "The d shell of Sc is wide enough to take in part of the neighbours' states, so its weight in the filled states and at the Fermi level can be too high.", "These states are calculated without spin–orbit coupling, which would split Pt 5d."], "structure": {"origin_choice": 2, "cell": {"a": 3.963, "c": 24.909}, "sites": [["Sc", "8e", 0, 0.25, 0.2982], ["Pt", "8e", 0, 0.25, 0.1242], ["Pt", "8e", 0, 0.25, 0.7912]], "relaxed_in": "r²SCAN", "starting_structure": "a calculated one, made by putting other elements into a structure from the Materials Project or the Crystallography Open Database and relaxing it with the learned potential PET-OMat"}, "values": {"filled_shells": {"Sc 3d": {"electrons_per_atom": 1.8, "centre_eV": -3.11, "lower_mark_eV": -5.7, "upper_mark_eV": -0.6}, "Pt 5d": {"electrons_per_atom": 9.0, "centre_eV": -3.55, "lower_mark_eV": -5.5, "upper_mark_eV": -1.5}}, "states_at_the_fermi_level_per_eV_per_atom": 0.35, "mean_states_per_eV_per_atom_in_ranges_from_the_fermi_level": {"−1.5 to 0 eV": 0.57, "−0.3 to 0 eV": 0.44, "0 to 0.3 eV": 0.27, "0 to 1.5 eV": 0.42}, "shares_at_the_fermi_level_percent": {"Pt 5d": 44, "Sc 3d": 26, "the rest": 29}, "states_at_the_fermi_level_per_eV_per_atom_of_its_element": {"Sc 3d": 0.28, "Pt 5d": 0.24}}, "ground_state": {"method": "r²SCAN", "program": "our DFT code", "energy_above_hull_meV_per_atom": 0, "magnetic_order": "none"}, "notes_on_the_results": {"notes": ["Within 1.5 eV of the Fermi level the density of states, per eV and atom and averaged over about 0.1 eV, is highest (1.05) at the lower end of that range. Within 1.5 eV of the Fermi level it is lowest (0.15) at +0.65 eV."]}, "run_times": {"this_property": ["Our DFT code, r²SCAN single point with density of states (12 atoms, 9×9×9 k-mesh, 17×17×17 k-mesh for the density of states): 45 s on 16 vCPUs (AMD EPYC)."]}}